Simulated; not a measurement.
{"formula": "V4Ru5Si", "space_group": "P4/mmm", "property": "electric field gradients and quadrupole couplings", "method": {"name": "r²SCAN", "program": "dft", "known_error": "In our tests on 74 crystals, none a known magnet or with a U, 83 quadrupole couplings lay typically 10% from the measured ones, but small ones can be far off, and in four salts with nearly degenerate d orbitals Fe's Mössbauer splittings were mostly 1.6 to 3 times too large."}, "notes": ["The gradients are for atoms at rest. Vzz is the tensor's principal value of largest size. A coupling is the size of eQVzz/h, for the isotope's tabulated quadrupole moment Q (Stone, IAEA, INDC(NDS)-0833, 2021). A site's number counts its element's sites in the structure's order.", "The gradients are those of the magnetic state, whose order, uneven filling of the orbitals or slight distortion can give a site a gradient or an asymmetry that the structure's symmetry forbids. Where it makes a site's atoms differ, the largest is given. An NQR line leaves out the hyperfine field of that order, which would split it.", "The remaining notes are on the crystal's structure and ground state.", "r²SCAN can give a metal moments that are too large, or that the real one lacks, and can choose the wrong order."], "caution": "Some of these results are doubtful; see the notes after them.", "values": {"sites": {"V1": {"Vzz_1e21_V_per_m2": 0.23, "asymmetry": 0.0, "Vzz_axis": "along c", "isotope": "51V", "quadrupole_coupling_size_MHz": 0.292, "highest_NQR_line_MHz": 0.062}, "V2": {"Vzz_1e21_V_per_m2": 1.51, "asymmetry": 0.0, "Vzz_axis": "along c", "isotope": "51V", "quadrupole_coupling_size_MHz": 1.9, "highest_NQR_line_MHz": 0.407}, "Ru1": {"Vzz_1e21_V_per_m2": 1.15, "asymmetry": 0.0, "isotope": "101Ru", "quadrupole_coupling_size_MHz": 12.7, "highest_NQR_line_MHz": 3.82}, "Ru2": {"Vzz_1e21_V_per_m2": 2.12, "asymmetry": 0.0, "isotope": "101Ru", "quadrupole_coupling_size_MHz": 23.6, "highest_NQR_line_MHz": 7.08}, "Ru3": {"Vzz_1e21_V_per_m2": -3.07, "asymmetry": 0.0, "isotope": "101Ru", "quadrupole_coupling_size_MHz": 34.2, "highest_NQR_line_MHz": 10.2}, "Si": {"Vzz_1e21_V_per_m2": -1.82, "asymmetry": 0.0}}}, "structure": {"cell": {"a": 2.969, "c": 14.987}, "sites": [["V", "2g", 0, 0, 0.1006], ["V", "2g", 0, 0, 0.3024], ["Ru", "1c", 0.5, 0.5, 0], ["Ru", "2h", 0.5, 0.5, 0.2], ["Ru", "2h", 0.5, 0.5, 0.4063], ["Si", "1b", 0, 0, 0.5]], "relaxed_in": "r²SCAN", "starting_structure": "a calculated one from the Alexandria database"}, "ground_state": {"method": "r²SCAN", "program": "dft", "energy_above_hull_meV_per_atom": 55, "magnetic_order": "ferromagnetic", "kind_of_order_is_decided_in_this_method": false}, "notes_on_the_results": {"notes": ["By Löwdin's projections, V1's d orbitals hold 3.81 electrons, and dxy + dx²−y² − (dxz + dyz)/2 − dz² is +0.01, with z along the axis of Vzz; V2's d orbitals hold 3.79 electrons, and dxy + dx²−y² − (dxz + dyz)/2 − dz² is +0.05, with z along the axis of Vzz. These counts move charge from anions to cations, so they compare only between sites with like neighbours, and to about 0.03 electron. A positive imbalance makes Vzz more positive, but uneven p orbitals, which aren't counted, often outweigh it.", "At Ru1, Ru2, Ru3 and Si, a coarser mesh of k-points may change the gradient by up to a quarter, or by 0.04 × 10²¹ V/m² where it is small.", "The remaining notes are on the crystal's structure and ground state.", "The magnetic order is undecided, since the lowest states are too close to rank with confidence."]}, "run_times": {"this_property": ["r²SCAN single point with electric field gradients, 2 runs (10 atoms, spin-polarised): 40 s (1,350 k-points) and 1.7 min (3,136 k-points) on 16 vCPUs (AMD EPYC).", "r²SCAN single point (10 atoms, 676 k-points, spin-polarised): 1.7 min on 4 vCPUs (AMD EPYC).", "Together these used 44 vCPU-minutes."]}}